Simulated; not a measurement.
{"formula": "Ca2Cu4Ga3Ge", "space_group": "P-4m2", "property": "optical response and colour of a metal", "method": {"name": "r²SCAN", "program": "dft", "known_error": "In our tests on 21 metals, its reflectance near 633 nm missed the measured one by 4 percentage points in the median, but by 19 to 28 in copper, TiN and AuAl₂, and in an earlier test by 38 in VN."}, "notes": ["The spectrum is that of independent particles, without local fields or spin–orbit coupling. The free electrons' damping isn't calculated, but taken as 0.1 eV. The transitions between bands are smeared by 0.1 eV, and their lifetimes, which would smooth peaks and dips, are left out.", "A reflectance is a flat surface's at normal incidence, and the colour is that of its mirror reflection in daylight. They and ε are means over polarisations. The film is free-standing and has that mean ε, and the sunlight is AM1.5G. The sphere is far smaller than the wavelength, and a value for a range is a mean over photon energy.", "r²SCAN puts the filled d bands of Cu too high, so any transitions from them begin too low, in a true metal by some tenths of an eV.", "The lowest plasmon is taken as the first energy at which ε₁ rises through zero with an ε₂ under 2, or under 5 if that zero is sharp. The strongest peak of energy loss can lie far higher. Over 8 eV ε₁ often grazes zero, so the plasmon can be many eV wide, and another zero could have counted. Its energy hasn't been tested against measurement."], "values": {"unscreened_plasma_energy_of_free_electrons_eV": 5.45, "least_unscreened_plasma_energy_over_polarisations_eV": 2.71, "polarisation_of_plasmon_and_onset": "across c", "lowest_plasmon_eV": 13.35, "interband_onset_eV": null, "reflectance_percent": {"450 nm": 61, "550 nm": 72, "633 nm": 76, "650 nm": 76}, "permittivity_at_633_nm": {"ε1": -17, "ε2": 14}, "interband_ε2": {"0.5 eV": 83, "0.75 eV": 69, "1 eV": 33, "1.25 eV": 27, "1.5 eV": 26, "2 eV": 13, "3 eV": 5.1, "5 eV": 6.9}, "plasmonic_quality_−ε1/ε2_at_633_nm": 1.2, "colour_CIELAB": {"L*": 88, "a*": 0, "b*": 9, "C*": 9}, "sunlight_absorbed_by_an_opaque_piece_percent": 28, "daylight_through_a_10_nm_film_percent": 33, "width_of_hyperbolic_range_eV": 0.0, "absorption_of_a_small_sphere_in_water_um2_per_um3": {"400 to 700 nm": 28, "700 to 1350 nm": 3.7}, "mean_interband_ε2_from_800_to_2500_nm": 47}, "structure": {"cell": {"a": 4.166, "c": 10.037}, "sites": [["Ca", "2g", 0, 0.5, 0.2492], ["Cu", "1a", 0, 0, 0], ["Cu", "1b", 0.5, 0.5, 0], ["Cu", "2g", 0, 0.5, 0.6342], ["Ga", "1c", 0.5, 0.5, 0.5], ["Ga", "2g", 0, 0.5, 0.8768], ["Ge", "1d", 0, 0, 0.5]], "relaxed_in": "r²SCAN", "starting_structure": "a calculated one from the Alexandria database"}, "ground_state": {"method": "r²SCAN", "program": "dft", "energy_above_hull_meV_per_atom": 52, "magnetic_order": "none"}, "notes_on_the_results": {"notes": ["The free electrons' plasma energy is 5.45 eV (6.4 across c and 2.7 along c). The plasmon is given for light polarised across c, where the crystal conducts best. That polarisation's ε₁ first rises through zero at 3.96 eV, but with an ε₂ of 6.4 that is too damped to count as a plasmon. The lowest zero that is sharp, or has little loss, is the plasmon at 13.35 eV. By axis, the lowest plasmons are: none under 8 eV (a zero at 3.96 eV is too damped) across c and 3.18 eV (a zero at 0.18 eV is too damped) along c.", "Up to 8 eV, the mean ε₂ of the transitions between bands has a local peak of 8.8 at 4.4 eV. For light polarised across c, the ε₂ of the transitions between bands is already over 1 at 0.3 eV, the lowest energy that is looked at, so no onset is given. A clear window, in which it stays under 1 just above the plasmon, is looked for only where the plasmon lies under 5 eV.", "At 633 nm, depending on the polarisation, it reflects 77% across c and 74% along c, a contrast of 3 points.", "Between 0.5 and 5 eV, a small sphere of it in water absorbs with its most prominent peak at 3.04 eV, where its cross-section for each volume is 61 μm² per μm³ and ε is −1.9 + 3.9i for the polarisation that absorbs most. By 5 eV that cross-section has risen further, to 76. The sphere's plasmon needs ε₁ near −3.5 and a small ε₂.", "From 3.18 eV to 3.96 eV, ε₁ is negative for one polarisation and positive for another, and that is the widest of several such stretches. But to count as hyperbolic it has to be larger in size than ε₂ in both, and no such range is 0.05 eV wide. Within that stretch it comes nearest at 3.29 eV, where ε is −2.4 + 5.9i across c and 1.8 + 4.2i along c."]}, "run_times": {"this_property": ["r²SCAN single point with independent-particle optics (10 atoms, 384 k-points, 192-point k-mesh for the optics, 140 bands, k·p interpolation between the k-points): 68 s on 4 vCPUs (AMD EPYC)."]}}